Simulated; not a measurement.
{"formula": "Mn5As4", "space_group": "Cmc2_1", "property": "electric field gradients and quadrupole couplings", "method": {"name": "r²SCAN", "program": "dft", "known_error": "In our tests on 74 crystals, none a known magnet or with a U, 83 quadrupole couplings lay typically 10% from the measured ones, but small ones can be far off, and in four salts with nearly degenerate d orbitals Fe's Mössbauer splittings were mostly 1.6 to 3 times too large."}, "notes": ["The gradients are for atoms at rest. Vzz is the tensor's principal value of largest size. A coupling is the size of eQVzz/h, for the isotope's tabulated quadrupole moment Q (Stone, IAEA, INDC(NDS)-0833, 2021). A site's number counts its element's sites in the structure's order.", "The gradients are those of the magnetic state, whose order, uneven filling of the orbitals or slight distortion can give a site a gradient or an asymmetry that the structure's symmetry forbids. Where it makes a site's atoms differ, the largest is given. An NQR line leaves out the hyperfine field of that order, which would split it.", "The remaining notes are on the crystal's structure and ground state.", "r²SCAN can give a metal moments that are too large, or that the real one lacks, and can choose the wrong order.", "r²SCAN's large moments on Mn made several metals' volumes over 5% too large in our tests."], "caution": "Some of these results are doubtful; see the notes after them.", "structure": {"cell": {"a": 3.727, "b": 13.635, "c": 12.241}, "sites": [["Mn", "4a", 0, 0.0279, 0], ["Mn", "4a", 0, 0.1676, 0.4268], ["Mn", "4a", 0, 0.2299, 0.1235], ["Mn", "4a", 0, 0.3735, 0.2922], ["Mn", "4a", 0, 0.4327, 0.6808], ["As", "4a", 0, 0.0105, 0.2993], ["As", "4a", 0, 0.2652, 0.7797], ["As", "4a", 0, 0.3433, 0.5009], ["As", "4a", 0, 0.4078, 0.0646]], "relaxed_in": "r²SCAN", "starting_structure": "a calculated one from the Materials Project"}, "values": {"sites": {"Mn1": {"Vzz_1e21_V_per_m2": 1.92, "asymmetry": 0.68, "isotope": "55Mn", "quadrupole_coupling_size_MHz": 15.3, "highest_NQR_line_MHz": 4.27}, "Mn2": {"Vzz_1e21_V_per_m2": -2.89, "asymmetry": 0.24, "isotope": "55Mn", "quadrupole_coupling_size_MHz": 23.1, "highest_NQR_line_MHz": 6.85}, "Mn3": {"Vzz_1e21_V_per_m2": 1.86, "asymmetry": 0.88, "isotope": "55Mn", "quadrupole_coupling_size_MHz": 14.9, "highest_NQR_line_MHz": 4.01}, "Mn4": {"Vzz_1e21_V_per_m2": -1.09, "asymmetry": 0.8, "isotope": "55Mn", "quadrupole_coupling_size_MHz": 8.73, "highest_NQR_line_MHz": 2.39}, "Mn5": {"Vzz_1e21_V_per_m2": -2.19, "asymmetry": 0.39, "isotope": "55Mn", "quadrupole_coupling_size_MHz": 17.5, "highest_NQR_line_MHz": 5.1}, "As1": {"Vzz_1e21_V_per_m2": -5.66, "asymmetry": 0.75, "Vzz_axis": "towards a neighbouring Mn", "isotope": "75As", "quadrupole_coupling_size_MHz": 42.6, "highest_NQR_line_MHz": 23.2}, "As2": {"Vzz_1e21_V_per_m2": 3.93, "asymmetry": 0.89, "Vzz_axis": "at 22° to its shortest bond (to Mn)", "isotope": "75As", "quadrupole_coupling_size_MHz": 29.6, "highest_NQR_line_MHz": 16.6}, "As3": {"Vzz_1e21_V_per_m2": -5.65, "asymmetry": 0.34, "Vzz_axis": "at 81° to its shortest bond (to Mn)", "isotope": "75As", "quadrupole_coupling_size_MHz": 42.5, "highest_NQR_line_MHz": 21.6}, "As4": {"Vzz_1e21_V_per_m2": 6.42, "asymmetry": 0.48, "Vzz_axis": "at 88° to its shortest bond (to Mn)", "isotope": "75As", "quadrupole_coupling_size_MHz": 48.3, "highest_NQR_line_MHz": 25.0}}}, "ground_state": {"method": "r²SCAN", "program": "dft", "energy_above_hull_meV_per_atom": 22, "magnetic_order": "ferrimagnetic"}, "notes_on_the_results": {"notes": ["By Löwdin's projections, As1's p orbital along the axis of Vzz holds 1.44 electrons, and the two across it 1.35 each on average; As3's p orbital along the axis of Vzz holds 1.47 electrons, and the two across it 1.38 each on average; As4's p orbital along the axis of Vzz holds 1.36 electrons, and the two across it 1.42 each on average. These counts move charge from anions to cations, so they compare only between sites with like neighbours, and to about 0.03 electron. In our tests an imbalance of under 0.2 electron followed the gradient poorly.", "At Mn1, Mn2, Mn3, Mn4 and Mn5, a coarser mesh of k-points may change the gradient by up to a quarter, or by 0.04 × 10²¹ V/m² where it is small.", "Where the asymmetry is near 1, Vzz's sign and axis say little.", "The remaining notes are on the crystal's structure and ground state.", "Learned potentials relaxed some other structures of this formula and put them higher, and DFT didn't calculate them, so one may still be lower."]}, "run_times": {"this_property": ["r²SCAN single point with electric field gradients, 2 runs (18 atoms, spin-polarised): 2.4 min (324 k-points) and 4.3 min (648 k-points) on 16 vCPUs (AMD EPYC).", "r²SCAN single point (18 atoms, 324 k-points, spin-polarised): 2.9 min on 16 vCPUs (AMD EPYC).", "Together these used 2.6 vCPU-hours."]}}